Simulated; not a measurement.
{"formula": "YScGaGe", "space_group": "Amm2", "property": "electric field gradients and quadrupole couplings", "method": {"name": "r²SCAN", "program": "dft", "known_error": "In our tests on 74 crystals, none a known magnet or with a U, 83 quadrupole couplings lay typically 10% from the measured ones, but small ones can be far off, and in four salts with nearly degenerate d orbitals Fe's Mössbauer splittings were mostly 1.6 to 3 times too large."}, "notes": ["The gradients are for atoms at rest. Vzz is the tensor's principal value of largest size. A coupling is the size of eQVzz/h, for the isotope's tabulated quadrupole moment Q (Stone, IAEA, INDC(NDS)-0833, 2021).", "The gradients are those of the magnetic state, whose order, uneven filling of the orbitals or slight distortion can give a site a gradient or an asymmetry that the structure's symmetry forbids. Where it makes a site's atoms differ, the largest is given. An NQR line leaves out the hyperfine field of that order, which would split it."], "caution": "Some of these results are doubtful; see the notes after them.", "structure": {"cell": {"a": 3.903, "b": 4.187, "c": 10.476}, "sites": [["Y", "2a", 0, 0, 0], ["Sc", "2b", 0.5, 0, 0.2785], ["Ga", "2b", 0.5, 0, 0.563], ["Ge", "2a", 0, 0, 0.722]], "relaxed_in": "r²SCAN", "starting_structure": "a calculated one from the Alexandria database"}, "values": {"sites": {"Y": {"Vzz_1e21_V_per_m2": -2.86, "asymmetry": 0.57}, "Sc": {"Vzz_1e21_V_per_m2": -1.06, "asymmetry": 0.14, "isotope": "45Sc", "quadrupole_coupling_size_MHz": 5.63, "highest_NQR_line_MHz": 1.21}, "Ga": {"Vzz_1e21_V_per_m2": -5.52, "asymmetry": 0.63, "Vzz_axis": "along b", "isotope": "69Ga", "quadrupole_coupling_size_MHz": 22.8, "highest_NQR_line_MHz": 12.1}, "Ge": {"Vzz_1e21_V_per_m2": -4.26, "asymmetry": 0.89, "isotope": "73Ge", "quadrupole_coupling_size_MHz": 20.2, "highest_NQR_line_MHz": 3.14}}}, "ground_state": {"method": "r²SCAN", "program": "dft", "energy_above_hull_meV_per_atom": 53, "magnetic_order": "antiferromagnetic"}, "notes_on_the_results": {"notes": ["By Löwdin's projections, Ga's p orbital along the axis of Vzz holds 0.98 electrons, and the two across it 0.79 each on average. These counts move charge from anions to cations, so they compare only between sites with like neighbours, and to about 0.03 electron. In our tests an imbalance of under 0.2 electron followed the gradient poorly.", "At Y, Sc and Ge, a coarser mesh of k-points may change the gradient by up to a quarter, or by 0.04 × 10²¹ V/m² where it is small.", "Where the asymmetry is near 1, Vzz's sign and axis say little.", "The remaining notes are on the crystal's structure and ground state.", "Only some starts reach its moments, and DFT often gives such a metal moments that the real one lacks, so this one's may not be real."]}, "run_times": {"this_property": ["r²SCAN single point with electric field gradients, 2 runs (8 atoms, spin-polarised): 52 s (1,056 k-points) and 95 s (2,340 k-points) on 16 vCPUs (AMD EPYC).", "r²SCAN single point (8 atoms, 1,248 k-points, spin-polarised): 75 s on 16 vCPUs (AMD EPYC).", "Together these used 59 vCPU-minutes."]}}